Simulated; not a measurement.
{"formula": "Ca2GeO4", "space_group": "I4/mmm", "property": "electronic permittivity and Born charges", "method": {"name": "HSE06 perturbation theory, with the ions held, on the structure from r²SCAN", "program": "dft", "known_error": "In our tests of HSE06 on 19 crystals without moments, the electronic permittivity was typically 2% from the measured one, and at worst 35% too low."}, "notes": ["The indices and the reflectance, at normal incidence, hold well below the gap and above the vibrations, and the polarisability is by Clausius and Mossotti's relation. A single permittivity is a mean over directions, and the single index and the reflectance follow from the mean electronic permittivity. The principal indices are listed lowest first, and the birefringence is their spread.", "Tensors have x along a and y in the plane of a and b, and a Born tensor is that of the atom at its site's listed position, with a row for each direction of the field. An element's sites are numbered in the structure's order.", "The structure's stability wasn't tested in HSE06.", "The remaining notes are on the crystal's structure and ground state.", "A real form can lie above another if it is made at high pressure or temperature. DFT can also misrank two forms, as r²SCAN puts rutile above anatase, and hcp Co above bcc.", "The gap in r²SCAN is typically 20 to 30% too narrow, by our tests."], "values": {"electronic_permittivity": 3.51, "refractive_index": 1.87, "principal_refractive_indices": [1.868, 1.868, 1.883], "birefringence": 0.016, "reflectance_below_the_gap": 0.092, "electronic_polarisability_Å3_per_formula_unit": 8.85, "electronic_permittivity_tensor": [[3.49, 0, 0], [0, 3.49, 0], [0, 0, 3.55]], "born_charges_e": [{"site": "Ca", "mean": 2.42, "tensor": [[2.34, 0, 0], [0, 2.34, 0], [0, 0, 2.59]]}, {"site": "Ge", "mean": 4.16, "tensor": [[4.37, 0, 0], [0, 4.37, 0], [0, 0, 3.75]]}, {"site": "O1", "mean": -2.3, "tensor": [[-1.84, 0, 0], [0, -3.35, 0], [0, 0, -1.7]]}, {"site": "O2", "mean": -2.21, "tensor": [[-1.93, 0, 0], [0, -1.93, 0], [0, 0, -2.77]]}]}, "structure": {"cell": {"a": 3.73, "c": 11.706}, "sites": [["Ca", "4e", 0, 0, 0.3543], ["Ge", "2a", 0, 0, 0], ["O", "4c", 0, 0.5, 0], ["O", "4e", 0, 0, 0.1614]], "relaxed_in": "r²SCAN", "starting_structure": "a calculated one from the Materials Project"}, "ground_state": {"method": "r²SCAN", "program": "dft", "energy_above_hull_meV_per_atom": 99, "magnetic_order": "none"}, "notes_on_the_results": {"notes": ["The remaining notes are on the crystal's structure and ground state.", "The crystal lies 99 meV per atom above another structure of this formula, a measured one (COD 2104154) in space group Pnma."]}, "run_times": {"this_property": ["HSE06 single point (7 atoms, 32 k-points): 11 s on 16 vCPUs (AMD EPYC).", "HSE06 DFPT permittivity and Born charges with their ground state (7 atoms, 32 k-points): 36 s on 16 vCPUs (AMD EPYC).", "HSE06 DFPT permittivity and Born charges with their ground state (7 atoms, 147 k-points, 256-point k-mesh for the field's response in a reduced basis, 4×4×4 k-mesh for the exact exchange in that response): 17 min on 32 vCPUs (AMD EPYC).", "Together these used 9.3 vCPU-hours."]}}